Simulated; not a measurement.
{"formula": "Bi2Te3", "space_group": "R-3m", "property": "a calculation that gave no result", "of": "the electronic and static permittivities, Born charges and optical vibrations at Γ", "method": {"name": "the dielectric response, starting from the crystal as relaxed in r²SCAN0", "program": "our DFT code", "in_general": "Perturbation theory gives the electronic permittivity and Born charges, without dispersion corrections. Where it can't take the ground state's functional, the crystal is relaxed in another. Harmonic vibrations give the ions' part. Against measurements, r²SCAN's electronic permittivity was typically 5% off (HSE06's 2%), at worst 31% high or 66% low, and the top frequency 3%. Across 120 crystals, r²SCAN's static permittivity was typically 4% off below 20, and 21% above. Our DFT code gives the electrons' response and force constants. A repeat uses VASP. Our own scripts take slopes where VASP gives only forces or Berry phases, impose symmetry and sum rules, find the modes, and apply Gonze and Lee's formulas."}, "notes": ["Its times may leave out other runs that it had begun."], "structure": {"cell": {"a": 4.38, "c": 32.559}, "sites": [["Bi", "6c", 0, 0, 0.3961], ["Te", "3a", 0, 0, 0], ["Te", "6c", 0, 0, 0.2187]], "relaxed_in": "r²SCAN0", "starting_structure": "a measured one from the Crystallography Open Database"}, "notes_on_the_results": {"notes": ["It was stopped before it finished."]}, "run_times": {"this_calculation": ["Our DFT code, r²SCAN0 DFPT Γ-point phonons with their ground state (5 atoms, 100 k-points): 63 min on 16 vCPUs (Intel Xeon).", "Our DFT code, r²SCAN DFPT Γ-point phonons with their ground state, 2 runs (5 atoms): 79 s (100 k-points) and 3.4 min (144 k-points) on 16 vCPUs (Intel Xeon).", "Our DFT code, r²SCAN0 single point (5 atoms, 50 k-points): 53 s on 16 vCPUs (Intel Xeon).", "Our DFT code, r²SCAN0 DFPT permittivity and Born charges with their ground state (5 atoms, 50 k-points): 12 min on 16 vCPUs (Intel Xeon).", "Our DFT code, r²SCAN0 DFPT permittivity and Born charges with their ground state, unfinished (5 atoms, 256 k-points): 5.0 h on 16 vCPUs (AMD EPYC).", "Together these used 102 vCPU-hours."]}}